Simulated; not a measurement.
{"formula": "Ca7Mg6Si14", "space_group": "P6/mmm", "property": "orbital make-up of the electronic states", "method": {"name": "r²SCAN, with Löwdin's projections of the states", "program": "our DFT code", "known_error": "In our tests on 61 crystals, our DFT code and VASP agreed within 0.05 eV on a centre and 1 point on a share nine times in ten, but another choice of orbitals often changes a share by 10 to 60% of itself, and typically moves a centre by 0.1 eV, or by 0.3 for an early metal's d and 0.7 for a metal's p."}, "notes": ["Our DFT code projects the states on free atoms' orbitals, made orthogonal by Löwdin's method, and our own script averages over energy, so counts and shares are approximate.", "A shell's centre is the mean energy of the middle 80% of its filled states, over all its element's atoms, and its marks are the means around their 10% and 90% points. Its count includes its share of the bonds, so a formally empty shell has one too.", "Energies are from the Fermi level, and states are counted down to −17 eV. A shell may have gaps between its marks, so its centre is a mean and needn't be a level. Weight in a distant band can pull a mark far out, and the centre too.", "Densities of states are of both spins, and are converged to about 5%, except beside narrow peaks and in dips. Those at the Fermi level are averaged over about 0.1 eV, so beside a steep edge they take in its tail.", "The rest of the states lies in shells that aren't named, such as most elements' outer s, or in no orbital, as between the atoms. Most metals' empty p shells aren't projected on, so their neighbours' counts and shares take in part of that weight.", "The empty d shell of Ca is projected on for the shares, and not for the counts.", "The d shell of Ca is wide enough to take in part of the neighbours' states, so its weight at the Fermi level can be too high."], "structure": {"cell": {"a": 12.909, "c": 4.205}, "sites": [["Ca", "1a", 0, 0, 0], ["Ca", "6l", 0.186, 0.372, 0], ["Mg", "6m", 0.4142, 0.8284, 0.5], ["Si", "2c", "1/3", "2/3", 0], ["Si", "6k", 0.1803, 0, 0.5], ["Si", "6k", 0.3557, 0, 0.5]], "relaxed_in": "r²SCAN", "starting_structure": "a calculated one from the Materials Project"}, "values": {"filled_shells": {"Si 3p": {"electrons_per_atom": 3.7, "centre_eV": -2.82, "lower_mark_eV": -6.8, "upper_mark_eV": -0.9}}, "states_at_the_fermi_level_per_eV_per_atom": 0.14, "mean_states_per_eV_per_atom_in_ranges_from_the_fermi_level": {"−1.5 to 0 eV": 0.36, "−0.3 to 0 eV": 0.15, "0 to 0.3 eV": 0.16, "0 to 1.5 eV": 0.34}, "shares_at_the_fermi_level_percent": {"Si 3p": 60, "Ca 3d": 30, "the rest": 11}, "states_at_the_fermi_level_per_eV_per_atom_of_its_element": {"Ca 3d": 0.17, "Si 3p": 0.16}}, "ground_state": {"method": "r²SCAN", "program": "our DFT code", "energy_above_hull_meV_per_atom": 51, "magnetic_order": "none"}, "notes_on_the_results": {"notes": ["Within 1.5 eV of the Fermi level the density of states, per eV and atom and averaged over about 0.1 eV, is highest (0.62) at the lower end of that range. Within 1.5 eV of the Fermi level it is lowest (0.14) at the Fermi level."]}, "run_times": {"this_property": ["Our DFT code, r²SCAN single point with density of states, 2 runs (27 atoms, 144 k-points, 576-point k-mesh for the density of states): 42 to 66 s each on 16 vCPUs.", "Of these, the runs added for the analysis of the shells (methods run: r²SCAN) used 11 vCPU-minutes.", "Of these, the runs added for the analysis of the Fermi level (methods run: r²SCAN) used 18 vCPU-minutes.", "A calculation may also rest on runs that weren't added for it."]}}